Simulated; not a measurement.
{"formula": "InVF6", "space_group": "Fm-3m", "property": "Bader charges", "method": {"name": "r²SCAN+U (U = 1 eV on V), with Bader's analysis of the density", "program": "our DFT code", "known_error": "In our tests on over 100 crystals, our DFT code's and VASP's mean charges of an element differed by 0.01 e in the median, and by about 0.3 e at most, in perchlorates, where our DFT code's match a calculation with all the electrons."}, "notes": ["A Bader charge is not an oxidation state: in a salt it's usually smaller, and in an alloy it also counts how the atoms share the space.", "Our own script averages the atoms' charges, and gives any maximum of the density on a bond between two like atoms of a non-metal or metalloid to those atoms.", "The remaining notes are on the crystal's structure and ground state.", "In our tests on five chlorides and bromides, the gap in r²SCAN with a U was up to 1.5 eV too narrow. We have tested no fluoride, whose gap may be several eV too narrow.", "r²SCAN+U can choose the wrong magnetic order, or give one to a crystal that really has none."], "caution": "The crystal's structure or ground state is in some doubt; see the notes after the results.", "structure": {"cell": {"a": 8.011}, "sites": [["In", "4a", 0, 0, 0], ["V", "4b", 0.5, 0.5, 0.5], ["F", "24e", 0.258, 0, 0]], "relaxed_in": "r²SCAN+U (U = 1 eV on V)", "starting_structure": "a calculated one from the Alexandria database"}, "values": {"mean_charges_e": {"In": 2.28, "V": 2.18, "F": -0.74}, "mean_basin_volumes_Å3": {"In": 11.0, "V": 7.8, "F": 16.1}}, "ground_state": {"method": "r²SCAN+U", "program": "our DFT code", "energy_above_hull_meV_per_atom": 24, "magnetic_order": "ferromagnetic", "kind_of_order_is_decided_in_this_method": false}, "notes_on_the_results": {"notes": ["The basins leave out 10% of the cell, where the density is under 0.001 electrons per bohr³.", "The remaining notes are on the crystal's structure and ground state.", "The magnetic order is undecided, since the lowest states are too close to rank with confidence.", "The gap depends on the order: in r²SCAN+U and on the same k-points, another state, with opposed spins and no net moment, has a gap that is 0.10 eV wider."]}, "run_times": {"this_property": ["Our DFT code, r²SCAN+U single point with Bader charges (8 atoms, 400 k-points, spin-polarised): 29 s on 4 vCPUs (AMD EPYC)."]}}